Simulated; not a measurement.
{"formula": "CsMg2Hg2As3", "space_group": "P-4m2", "property": "relaxed structure and formation energy", "method": {"name": "r²SCAN+rVV10", "program": "our DFT code"}, "notes": ["A learned potential took the relaxation's first steps, and DFT finished it. No distortion of lower symmetry was looked for, except any that an order of spins or orbitals brings, so the crystal may be unstable against one.", "The values with spin–orbit coupling rest on a further run, with no atom moved. All the others leave it out. In our tests on six compounds, our DFT code and VASP differed by 0.01 eV per atom on average in the coupling's effect on the formation energy.", "The hull is built from a list of measured and predicted phases of these elements, in the same method. Most of those were relaxed by a learned potential and then loosely by DFT, which in a few left the potential's cell as it was.", "A label such as As1 counts that element's sites, in the structure's order.", "Our list of phases has no other structure of this formula, so none was compared.", "Without spin–orbit coupling, a narrow gap in r²SCAN+rVV10 of a compound of Sb, Te, Hg or Tl can be too wide as well as too narrow."], "caution": "Some of these results are doubtful; see the notes after them.", "values": {"formation_energy_eV_per_atom": -0.466, "energy_above_hull_meV_per_atom": 58, "cohesive_energy_eV_per_atom": 2.35, "band_gap_eV": 0.6, "gap_is_direct": true, "least_direct_gap_eV": 0.6, "density_g_per_cm3": 6.27, "volume_Å3_per_atom": 26.73, "magnetic_order": "none", "formation_energy_with_spin_orbit_eV_per_atom": -0.482, "band_gap_with_spin_orbit_eV": 0.53, "least_direct_gap_with_spin_orbit_eV": 0.53, "dimensions_of_bonding": 3, "is_polar": false, "nearest_neighbours_Å": {"Hg–As": 2.63, "Mg–As": 2.7, "Cs–As": 3.82}, "neighbours": {"Cs": "8 As at 3.82 Å [CsAs₈ cube]", "Mg": "4 As (2 at 2.70 and 2 at 2.79 Å) and 4 Hg at 3.16 Å [MgAs₄ tetrahedron]", "Hg": "4 As (2 at 2.63 and 2 at 2.87 Å) and 4 Mg at 3.16 Å [HgAs₄ tetrahedron, angles 102 to 116°]", "As1": "4 Mg at 2.79 Å and 4 Hg at 2.87 Å", "As2": "2 Hg at 2.63 Å, 2 Mg at 2.70 Å and 4 Cs at 3.82 Å"}, "lowest_mixture_of_other_formulas": [{"formula": "Mg3As2", "space_group": "Ia-3", "share_of_atoms": 0.316, "formation_energy_eV_per_atom": -0.78, "structure_is_from": "the Materials Project"}, {"formula": "Cs3As7", "space_group": "Pbca", "share_of_atoms": 0.29, "formation_energy_eV_per_atom": -0.496, "structure_is_from": "the Materials Project"}, {"formula": "CsHg11", "space_group": "Pm-3m", "share_of_atoms": 0.273, "formation_energy_eV_per_atom": -0.126, "structure_is_by_analogy": true}, {"formula": "CsMg4As3", "space_group": "P4/mmm", "share_of_atoms": 0.121, "formation_energy_eV_per_atom": -0.825, "structure_is_by_analogy": true}], "energy_above_that_mixture_meV_per_atom": 58}, "structure": {"cell": {"a": 4.459, "c": 10.755}, "sites": [["Cs", "1a", 0, 0, 0], ["Mg", "2g", 0, 0.5, 0.3434], ["Hg", "2g", 0, 0.5, 0.6684], ["As", "1d", 0, 0, 0.5], ["As", "2f", 0.5, 0.5, 0.201]], "relaxed_in": "r²SCAN+rVV10", "before_relaxation": {"source": "a calculated one from the Open Quantum Materials Database", "space_group": "P-4m2", "cell": {"a": 4.515, "c": 10.912}, "sites": [["Cs", "1a", 0, 0, 0], ["Mg", "2g", 0, 0.5, 0.3424], ["Hg", "2g", 0, 0.5, 0.6656], ["As", "1d", 0, 0, 0.5], ["As", "2f", 0.5, 0.5, 0.2024]]}}, "notes_on_the_results": {"notes": ["With a gap as narrow as this crystal's, r²SCAN+rVV10 can put the wrong valley lowest, as it does in Ge.", "Through its 4 As, Mg shares edges with 5 Hg, and corners with 8 Mg (Mg–As–Mg 106 to 111°) and 2 Hg. Through its 4 As, Hg shares edges with 5 Mg, and corners with 2 Mg and 8 Hg (Hg–As–Hg 102 to 116°). That count leaves out Cs.", "The formation energy is relative to bcc Cs, hcp Mg, solid Hg and grey As.", "No moments survive from a start with parallel spins.", "The band gap is direct, at Γ."], "on_the_method": {"known_error": "On compounds with a large volume per atom in our tests, it missed measured formation enthalpies by 0.06 eV per atom and volumes by 1.7% on average. Its competing phases and elements may have used any of our builds. Put on one zero, their energies agreed within 0.13 meV per atom in nine of ten, but about one magnetic run in fifty ended in another state."}}, "run_times": {"relaxation_and_ground_state": ["The learned potential PET-MAD, first guess at the structure, which DFT may not use (8 atoms): 10 s on 4 vCPUs (AMD EPYC).", "Our DFT code, r²SCAN+rVV10 single point, 4 runs (8 atoms): from 4 s (64 k-points) to 16 s (75 k-points, spin-polarised) on 4 vCPUs, summing to 33 s.", "Our DFT code, r²SCAN+rVV10 relaxation (8 atoms, 100 k-points, 5 steps): 9 s on 4 vCPUs (AMD EPYC).", "Our DFT code, r²SCAN+rVV10 single point with band energies, 2 runs (8 atoms, 100 k-points): 5 s (bands at 3 k-points) and 12 s (bands at 72 k-points) on 4 vCPUs (AMD EPYC).", "Our DFT code, r²SCAN+rVV10+SOC single point with band energies (8 atoms, 64 k-points, bands at 8 k-points): 5 s on 16 vCPUs (AMD EPYC).", "Together these used 5.9 vCPU-minutes."]}}